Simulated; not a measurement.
{"material": "amorphous SiO₂/largely crystalline HfO₂ with an oxide layer of 75% Nd and 25% Sr", "family": "dipole layers between amorphous silica and largely crystalline hafnia", "design": {"dopant": "Nd", "codopant": "Sr", "share": 25}, "added_cations_1e14_per_cm2": {"Nd": 5.44, "Sr": 1.81}, "method": "Learned potentials made this structure. NEP89 quenched the two films, and PET-MAD relaxed them, and then, with every mass set to 25 u, melted the middle of the stack at 5000 K, held it at 3200 K for 4.5 ps, cooled it to 1400 K in 9 ps and then to 100 K, and relaxed it. r²SCAN in our DFT code at 500 eV (PAW, Γ point, dipole correction) then relaxed it for up to 12 steps, towards 0.12 eV/Å. Atoms tagged 0 stayed where the potentials put them, and those tagged 2 moved as one body. The undoped stacks' and crystalline oxides' values were calculated beforehand in our DFT code, with the same PAW files. A threshold shift is the vacuum step of a blank, which is the same stack with a layer of HfO₂, less this stack's. The learned potential is poor for open 4f shells, so it melted La in place of Nd, and only the DFT relaxation tells the two apart. There Nd is trivalent, with its 4f electrons held in the core, so their levels are left out of the gap.", "check_against_measurements": "This method missed its check: for six elements, differences between mean shifts were 0.32 V off, where 0.25 was allowed and predicting no change gives 0.44. That supports a large change's direction, and not its size. The other quantities are unchecked. No measured shift was compared for Nd. Measured with Sr alone, in other stacks: the most negative of five caps of unknown dose (Kirsch et al., Applied Physics Letters, 2008), whose shifts were 0.25 to 0.6 V in size (Sivasubramani et al., VLSI Symposium 2007).", "limits": "There is no silicon channel, gate metal or fixed charge, and the layer was put at the interface by hand. The potentials have no explicit long-range electrostatics. PET-MAD's energies favour large dipoles more than r²SCAN's do, so it probably exaggerates differences between layers. The slab's free faces can set its gap. The melt's height is fixed by an assumed volume for each oxide, which the added thickness mostly repeats.", "note": "This is one small glass. Its step scatters from glass to glass by 0.6 to 1.2 V, depending on the layer, so only the mean of many is a prediction. A state's shares are as our DFT code divides it among the atoms, and another division would give other shares.", "caution": "Some of these results are doubtful; see the notes after them.", "zero_of_the_shifts": "The blank only adds HfO₂ to HfO₂, which should shift nothing, yet its vacuum step lies 0.26 ± 0.05 V from that of the stack with no layer, for an unknown cause. So the zero of these shifts is unsure by about that much, and those from the blank were mostly more negative than the measured ones.", "threshold_shift_of_all_cells_V": {"mean": -0.916, "standard_error": 0.079, "cells": 127, "mean_from_the_stack_with_no_layer": -0.652}, "r2SCAN": {"vacuum_step_hafnia_less_silica_eV": -0.302, "slab_gap_eV": 4.21, "highest_filled_state_shares": {"O": 0.95, "Si": 0.01, "Hf": 0.04, "Nd": 0.0, "Sr": 0.0}, "lowest_empty_state_shares": {"O": 0.62, "Si": 0.18, "Hf": 0.11, "Nd": 0.06, "Sr": 0.03}, "threshold_shift_V": -1.115, "largest_force_left_eV_per_angstrom": 0.064, "dopants": {"Nd": {"effective_coordination_number": 5.54, "oxygen_bond_angstrom": 2.391, "share_of_its_oxygens_on_Si": 0.58, "share_of_its_oxygens_on_Hf": 0.48}, "Sr": {"effective_coordination_number": 6.84, "oxygen_bond_angstrom": 2.562, "share_of_its_oxygens_on_Si": 0.71, "share_of_its_oxygens_on_Hf": 0.43}}, "Si_O_Si_bridges": 39, "oxygens_on_one_Si": 18, "O_O_bonds": 0}, "structure_from_the_learned_potentials": {"cell_angstrom": [10.5, 10.5, 30.0], "elements": "O O O O O O Si O O O O O Si Si O O Si O O Si O O Si Si O O O Si O Si Si O O O O O Si O O O Si O O Si Si Si O Si Si Si Si Si O O Si Si O O O O O Si O O Si O O O O O O O Hf O Hf Hf O Hf Hf Hf O Hf O O O O O O O Hf Hf O Hf Hf O O O O Hf O O O Hf O O O O Hf O O O O O Hf O O O Hf Hf Hf O Hf O O O Hf Hf O O O O O O O O O O Hf Hf O O O Hf O Nd Nd O O O O Nd O O O O O Nd Nd Nd Sr Sr O O", "tags": "1101110100001111010000111111010101100110101000101111100111111001100000012111212122221221212121112122112121121112211121111222212211221222212111221111111111111111111", "positions_angstrom": [[8.846, 2.946, 11.693], [0.822, 1.92, 15.551], [5.738, 10.232, 6.573], [1.178, 10.339, 13.974], [5.414, 9.324, 13.406], [3.663, 3.779, 15.26], [6.43, 6.566, 7.802], [0.185, 3.453, 13.582], [1.25, 0.537, 7.686], [0.655, 1.933, 5.566], [3.642, 8.702, 7.012], [6.142, 5.999, 9.323], [4.774, 3.544, 11.143], [4.842, 6.364, 10.245], [10.039, 1.336, 9.357], [7.471, 7.64, 13.532], [0.728, 7.141, 8.203], [2.124, 1.675, 9.844], [9.621, 7.134, 5.656], [8.644, 1.46, 8.541], [10.139, 5.967, 7.96], [3.02, 0.403, 5.894], [0.555, 9.107, 14.874], [8.869, 8.252, 12.773], [5.696, 7.893, 15.656], [9.429, 7.227, 11.642], [8.776, 5.1, 13.249], [9.705, 4.101, 12.413], [0.461, 9.756, 5.461], [6.42, 8.624, 14.444], [0.999, 1.764, 8.723], [1.457, 6.793, 12.424], [2.16, 6.698, 7.55], [0.876, 7.144, 9.832], [4.498, 2.3, 10.202], [4.944, 6.432, 7.087], [1.363, 0.512, 6.07], [7.686, 2.443, 9.385], [0.065, 4.902, 11.274], [7.773, 0.113, 8.315], [3.6, 0.962, 9.913], [8.379, 9.39, 6.144], [3.047, 1.594, 14.005], [7.14, 9.61, 7.201], [4.124, 10.233, 6.951], [3.674, 7.267, 7.722], [4.13, 4.93, 10.591], [10.28, 2.947, 6.551], [0.376, 6.524, 11.278], [4.467, 5.253, 15.483], [1.954, 0.892, 14.979], [7.464, 2.528, 10.99], [6.738, 1.265, 11.583], [0.056, 8.493, 7.607], [9.87, 8.713, 6.154], [4.24, 2.661, 14.171], [8.355, 9.551, 12.05], [1.82, 8.095, 14.96], [6.408, 3.814, 11.194], [8.638, 2.06, 14.7], [9.851, 3.997, 16.023], [9.252, 5.818, 6.604], [8.962, 2.128, 7.089], [5.252, 7.134, 11.578], [10.037, 2.768, 14.98], [9.746, 4.379, 5.96], [3.961, 7.389, 9.317], [6.796, 8.162, 7.865], [7.65, 5.815, 7.009], [4.055, 0.388, 8.444], [0.745, 3.134, 7.866], [3.848, 10.32, 10.989], [5.22, 6.796, 23.009], [8.685, 4.293, 20.598], [7.169, 0.969, 15.626], [8.902, 4.94, 17.523], [5.219, 2.912, 24.482], [6.87, 8.352, 20.441], [3.47, 4.208, 24.112], [5.308, 0.456, 19.115], [1.72, 2.912, 24.485], [6.971, 9.459, 24.11], [10.47, 0.429, 22.724], [6.97, 2.958, 22.528], [6.728, 7.425, 18.647], [5.222, 8.164, 24.48], [5.22, 0.104, 24.534], [5.196, 1.778, 20.899], [3.468, 2.957, 22.527], [1.6, 6.054, 18.812], [3.47, 9.458, 24.11], [5.161, 9.552, 20.668], [6.968, 4.208, 24.112], [0.031, 3.43, 20.364], [0.398, 7.625, 18.637], [9.035, 6.577, 16.61], [3.47, 0.43, 22.72], [7.236, 9.974, 19.272], [8.718, 6.794, 23.01], [10.473, 8.208, 22.524], [5.766, 0.609, 17.085], [8.636, 1.783, 20.93], [10.47, 9.456, 24.111], [1.695, 1.928, 20.851], [3.471, 5.68, 22.723], [8.74, 7.594, 20.793], [6.852, 2.083, 18.94], [1.72, 6.794, 23.008], [3.697, 1.898, 18.752], [5.101, 4.277, 20.031], [10.367, 4.949, 18.832], [8.72, 8.163, 24.481], [8.72, 0.105, 24.539], [6.987, 3.348, 20.469], [1.896, 6.003, 16.863], [7.034, 4.684, 18.296], [10.471, 2.956, 22.53], [8.66, 1.004, 19.055], [0.123, 8.439, 20.415], [3.436, 2.965, 20.441], [5.611, 2.082, 14.76], [5.221, 1.545, 23.01], [3.471, 8.207, 22.525], [1.72, 5.354, 24.535], [5.22, 5.354, 24.537], [5.424, 5.965, 18.9], [1.72, 1.544, 23.012], [8.721, 2.913, 24.485], [7.53, 9.627, 15.093], [5.976, 4.872, 15.064], [8.716, 5.354, 24.538], [6.968, 5.68, 22.722], [1.715, 7.043, 20.846], [6.974, 8.208, 22.524], [1.72, 8.162, 24.479], [6.972, 0.432, 22.722], [1.721, 0.103, 24.538], [3.46, 8.461, 20.372], [10.469, 4.208, 24.114], [3.538, 7.02, 18.877], [5.312, 6.957, 20.823], [3.741, 9.638, 18.588], [8.722, 1.545, 23.013], [10.468, 5.68, 22.724], [1.614, 0.513, 18.455], [1.127, 5.832, 14.8], [3.654, 6.313, 14.615], [4.401, 3.421, 12.721], [10.311, 2.22, 18.813], [1.823, 9.616, 20.399], [3.581, 8.215, 16.595], [9.947, 8.302, 13.987], [4.562, 5.489, 17.097], [9.916, 9.958, 19.248], [0.023, 9.513, 16.307], [8.487, 0.783, 17.08], [8.63, 8.671, 17.301], [6.261, 9.652, 11.207], [6.602, 5.491, 13.06], [5.283, 3.056, 17.228], [3.124, 8.53, 12.69], [2.632, 0.124, 16.214], [1.998, 4.348, 19.992]]}, "structure_after_r2SCAN": {"cell_angstrom": [10.5, 10.5, 30.0], "elements": "O O O O O O Si O O O O O Si Si O O Si O O Si O O Si Si O O O Si O Si Si O O O O O Si O O O Si O O Si Si Si O Si Si Si Si Si O O Si Si O O O O O Si O O Si O O O O O O O Hf O Hf Hf O Hf Hf Hf O Hf O O O O O O O Hf Hf O Hf Hf O O O O Hf O O O Hf O O O O Hf O O O O O Hf O O O Hf Hf Hf O Hf O O O Hf Hf O O O O O O O O O O Hf Hf O O O Hf O Nd Nd O O O O Nd O O O O O Nd Nd Nd Sr Sr O O", "tags": "1101110100001111010000111111010101100110101000101111100111111001100000012111212122221221212121112122112121121112211121111222212211221222212111221111111111111111111", "positions_angstrom": [[8.995, 3.076, 11.612], [1.044, 2.384, 15.582], [5.738, 10.232, 6.573], [1.251, 10.866, 13.904], [5.58, 9.548, 13.386], [3.884, 4.128, 15.281], [6.43, 6.566, 7.802], [0.373, 3.732, 13.487], [1.25, 0.537, 7.686], [0.655, 1.933, 5.566], [3.642, 8.702, 7.012], [6.142, 5.999, 9.323], [4.879, 3.656, 11.145], [4.881, 6.431, 10.248], [10.044, 1.32, 9.346], [7.592, 7.858, 13.567], [0.728, 7.141, 8.203], [2.15, 1.707, 9.818], [9.621, 7.134, 5.656], [8.644, 1.46, 8.541], [10.139, 5.967, 7.96], [3.02, 0.403, 5.894], [0.674, 9.548, 14.681], [8.937, 8.474, 12.708], [5.659, 8.221, 15.637], [9.462, 7.381, 11.621], [8.856, 5.233, 13.154], [9.822, 4.263, 12.334], [0.461, 9.756, 5.461], [6.546, 8.862, 14.487], [0.999, 1.764, 8.723], [1.475, 6.941, 12.42], [2.16, 6.698, 7.55], [0.903, 7.259, 9.809], [4.532, 2.393, 10.229], [4.944, 6.432, 7.087], [1.363, 0.512, 6.07], [7.698, 2.432, 9.406], [0.115, 5.068, 11.159], [7.773, 0.113, 8.315], [3.643, 1.042, 9.906], [8.379, 9.39, 6.144], [3.29, 1.903, 14.076], [7.14, 9.61, 7.201], [4.124, 10.233, 6.951], [3.674, 7.267, 7.722], [4.166, 5.016, 10.604], [10.28, 2.947, 6.551], [0.407, 6.675, 11.262], [4.546, 5.689, 15.415], [2.093, 1.287, 14.979], [7.562, 2.674, 11.012], [6.793, 1.508, 11.736], [0.056, 8.493, 7.607], [9.87, 8.713, 6.154], [4.454, 2.999, 14.217], [8.413, 9.728, 11.926], [1.974, 8.578, 14.747], [6.514, 3.976, 11.131], [8.865, 2.438, 14.709], [10.09, 4.496, 15.884], [9.252, 5.818, 6.604], [8.962, 2.128, 7.089], [5.365, 7.255, 11.531], [10.26, 3.176, 14.938], [9.746, 4.379, 5.96], [3.961, 7.389, 9.317], [6.796, 8.162, 7.865], [7.65, 5.815, 7.009], [4.055, 0.388, 8.444], [0.745, 3.134, 7.866], [3.921, 10.411, 10.984], [5.501, 7.518, 22.915], [8.961, 4.965, 20.456], [7.397, 1.282, 15.564], [9.176, 5.495, 17.383], [5.5, 3.634, 24.388], [7.132, 8.971, 20.353], [3.751, 4.93, 24.018], [5.589, 1.072, 19.053], [2.001, 3.635, 24.391], [7.252, 10.182, 24.016], [10.751, 1.152, 22.63], [7.251, 3.681, 22.434], [7.016, 8.034, 18.55], [5.503, 8.887, 24.386], [5.501, 0.827, 24.44], [5.502, 2.471, 20.805], [3.749, 3.68, 22.433], [1.812, 6.684, 18.764], [3.751, 10.181, 24.016], [5.438, 10.204, 20.602], [7.249, 4.931, 24.018], [0.285, 4.034, 20.249], [0.484, 8.172, 18.618], [9.396, 7.095, 16.43], [3.751, 1.153, 22.626], [7.551, 10.607, 19.276], [8.999, 7.517, 22.916], [10.754, 8.931, 22.43], [6.042, 1.148, 17.055], [8.968, 2.47, 20.815], [10.751, 10.178, 24.017], [1.992, 2.588, 20.74], [3.752, 6.403, 22.629], [9.01, 8.266, 20.735], [7.175, 2.715, 18.831], [2.001, 7.517, 22.914], [3.991, 2.539, 18.676], [5.394, 4.955, 19.927], [10.653, 5.488, 18.673], [9.001, 8.886, 24.387], [9.0, 0.828, 24.445], [7.274, 4.002, 20.356], [2.067, 6.769, 16.817], [7.301, 5.321, 18.133], [10.752, 3.678, 22.436], [8.961, 1.62, 18.936], [0.4, 9.115, 20.353], [3.737, 3.656, 20.34], [5.879, 2.482, 14.733], [5.502, 2.268, 22.915], [3.752, 8.93, 22.431], [2.001, 6.076, 24.441], [5.5, 6.077, 24.443], [5.665, 6.596, 18.731], [2.001, 2.267, 22.918], [9.002, 3.636, 24.391], [7.642, 9.867, 15.159], [6.063, 5.384, 14.945], [8.997, 6.076, 24.444], [7.25, 6.403, 22.628], [1.985, 7.718, 20.74], [7.254, 8.931, 22.43], [2.001, 8.885, 24.385], [7.253, 1.155, 22.628], [2.002, 0.826, 24.443], [3.759, 9.094, 20.256], [10.75, 4.931, 24.02], [3.779, 7.636, 18.753], [5.546, 7.618, 20.707], [4.018, 10.249, 18.515], [9.003, 2.268, 22.919], [10.749, 6.403, 22.63], [1.973, 1.192, 18.486], [1.139, 6.367, 14.801], [3.614, 6.619, 14.518], [4.58, 3.686, 12.735], [10.61, 2.814, 18.685], [2.112, 10.265, 20.306], [3.59, 8.708, 16.532], [10.114, 8.665, 13.806], [4.691, 5.929, 17.033], [10.246, 10.592, 19.134], [0.144, 9.902, 16.113], [8.715, 1.154, 17.015], [9.007, 9.176, 17.387], [6.29, 9.931, 11.286], [6.751, 5.724, 12.93], [5.68, 3.625, 17.094], [3.307, 8.528, 12.65], [2.711, 0.486, 16.233], [2.265, 5.0, 19.913]]}, "notes_on_the_results": {"known_limit": "Where our DFT code holds a lanthanide's 4f shell in the core, it uses pslibrary's PAW files with an added f projector. That projector was set by agreement with VASP, so a repeat in VASP isn't wholly independent. "}, "run_times": ["melt and quench of 2 cells with the learned potential PET-MAD, 64 runs (163 atoms): 2,033 to 6,012 s each on 4 vCPUs (AMD EPYC, Intel Xeon).", "r²SCAN relaxation in our DFT code, 127 runs (163 atoms): 137 to 803 s each on 16 vCPUs (AMD EPYC, Intel Xeon).", "HSE06 single point in our DFT code, 4 runs (163 atoms): 498 to 912 s each on 16 vCPUs (AMD EPYC, Intel Xeon)."]}